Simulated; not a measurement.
{"formula": "TlCa2PuCl8", "space_group": "P2/m", "property": "magnetic ground state among collinear orders", "method": {"name": "r²SCAN+rVV10", "program": "dft", "known_error": "On compounds of Ce, Yb and the actinides in our tests, it told rightly whether a magnet has a net moment or is an antiferromagnet in 29 of 41, and gave moments to 30 of 43 that have no magnetic order."}, "notes": ["The moments are spins alone, and a site's is that within a sphere whose radius is about 0.4 of its atom's shortest bond.", "The values with spin–orbit coupling rest on a further run, with no atom moved and the spins started along c. All the others leave it out. A small change in an actinide's spin doesn't show that the coupling matters little.", "A partly filled 5f shell has several states in r²SCAN, and a calculation can end in one that is up to 0.1 eV per atom above the lowest, with another gap and another ranking of the magnetic orders.", "The moments on plutonium are the spins alone, without the orbital moment, which opposes the spin and is usually as large or larger. The real moments on plutonium, and their order, may be quite different, or they may vanish. With five 5f electrons plutonium's real moment is about 1 μB at most, and with six it is zero, so a larger spin here doesn't mean a larger real moment.", "r²SCAN puts the filled 5f levels of plutonium too high and the empty ones too low, so the real gap may be much wider than r²SCAN's, as it was by 1.5 to 2 eV in our tests of three dioxides.", "With spin–orbit coupling a gap in r²SCAN+rVV10 is usually too narrow, so it needn't be nearer the real one than the gap without."], "caution": "Some of these results are doubtful; see the notes after them.", "values": {"magnetic_order": "ferromagnetic", "kind_of_order_is_decided_in_this_method": false, "net_moment_μB_per_formula_unit": 5.0, "magnetisation_T": 0.16, "site_moments_μB": {"Pu": 4.7}, "with_spin_orbit": {"sizes_of_spin_moments_μB": {"Pu": 4.55}, "net_spin_moment_μB_per_formula_unit": 4.86}, "without_it_on_the_same_k_points": {"sizes_of_spin_moments_μB": {"Pu": 4.7}, "net_spin_moment_μB_per_formula_unit": 5.0}, "list_of_orders": [{"order": "spins opposed in none of the Pu–Pu pairs at 6.42 Å, none at 6.52 Å and all at 8.55 Å", "energy_meV_per_magnetic_atom": -0.9}, {"order": "spins opposed in all of the Pu–Pu pairs at 6.42 Å, all at 6.52 Å and all at 8.55 Å", "energy_meV_per_magnetic_atom": 0.0}, {"order": "spins opposed in all of the Pu–Pu pairs at 6.42 Å, none at 6.52 Å and all at 8.55 Å", "energy_meV_per_magnetic_atom": 0.0}, {"order": "spins opposed in all of the Pu–Pu pairs at 6.42 Å, none at 6.52 Å and none at 8.55 Å", "energy_meV_per_magnetic_atom": 0.0}, {"order": "parallel spins", "energy_meV_per_magnetic_atom": 0}]}, "structure": {"cell": {"a": 6.417, "b": 8.551, "c": 6.525, "beta": 90.45}, "sites": [["Tl", "1a", 0, 0, 0], ["Ca", "2l", 0.5, 0.2456, 0.5], ["Pu", "1b", 0, 0.5, 0], ["Cl", "2m", 0.2655, 0, 0.6161], ["Cl", "2n", 0.2602, 0.5, 0.6562], ["Cl", "4o", 0.2616, 0.2825, 0.155]], "relaxed_in": "r²SCAN+rVV10", "starting_structure": "a calculated one from the Alexandria database"}, "ground_state": {"method": "r²SCAN+rVV10", "program": "dft", "energy_above_hull_meV_per_atom": 79}, "notes_on_the_results": {"notes": ["By their coarse meshes of k-points, the list's energies can be several meV off.", "The lowest orders that were compared lie within 1 meV per magnetic atom of each other, so in this method the crystal would order only below about 10 K, if at all, unless other pairs of spins couple more strongly.", "The magnetic order is undecided, since the lowest states are too close to rank with confidence. One of them has opposed spins and no net moment, and the values are for another.", "This is the lowest state found from eight collinear starts. The list's distances and energies, per Pu, are from rougher runs with fewer k-points, on the structure relaxed from parallel spins. With the full k-points, and relaxed only where that promised a gain, the best other state lies within 0.1 meV per Pu of it. The list leaves out further states, from 0.0 up."]}}